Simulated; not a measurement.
{"formula": "Co3GaGe2", "space_group": "P6/mmm", "property": "surface energy and work function", "of": {"face": "(1 0 -1 1)", "terminations": ["2 Co, with Ge at 0.96 Å beneath it as cut", "Ge, with CoGa at 0.47 Å beneath it as cut"]}, "method": {"name": "r²SCAN on a slab", "program": "dft", "known_error": "In our r²SCAN tests on four faces of Fe and Ni, work functions were 0.25 to 1.0 eV too low, and Fe's mean surface energy matched measurement; other magnets' are untested."}, "notes": ["The slab was started in the crystal's magnetic order, and no other was tried at the face.", "The surface stress is rough: in our test on one face of a metal, it went from 0.8 to 1.9 N/m with the mesh and the thickness.", "The moments are sizes, for each element's outermost atoms, however deep those lie. Each is within a sphere whose radius is about 0.4 of its atom's shortest bond, so a change in that bond at the face changes the value by that alone.", "The slab's two sides differ, so its energy and stress are their means, and any pair of numbers is in the order of the terminations.", "The slab is bare and stoichiometric. A learned potential (PET-OMat) chose its cut and starting positions, from which r²SCAN relaxed it, with its middle held. A reconstruction may have been missed, and no other thickness was tried.", "The remaining notes are on the crystal's structure and ground state.", "r²SCAN puts the magnetic metals Cr, Fe and Co too low in energy beside many of their compounds, so one that has been made can seem unstable, most of all where that element is among its competing phases.", "r²SCAN can give a metal moments that are too large, or that the real one lacks, and can choose the wrong order."], "caution": "Some of these results are doubtful; see the notes after them.", "structure": {"cell": {"a": 4.969, "c": 3.853}, "sites": [["Co", "3f", 0.5, 0, 0], ["Ga", "1a", 0, 0, 0], ["Ge", "2d", "1/3", "2/3", 0.5]], "relaxed_in": "r²SCAN", "starting_structure": "a calculated one, made by putting other elements into a structure from the Materials Project or the Crystallography Open Database and relaxing it with the learned potential PET-OMat", "slab": {"atoms": 48, "thickness_A": 11.5, "surface_cell": {"a": 5.0, "b": 11.51, "gamma": 90.9}}}, "values": {"mean_surface_energy_J_per_m2": 1.83, "work_function_eV": [4.26, 4.78], "mean_tensile_surface_stress_averaged_over_directions_N_per_m": 1.0, "outer_atoms_move_out_from_slab_middle_A": [{"Co": {"least": -0.16, "greatest": -0.05}}, {"Ge": 0.07}], "moment_within_spheres_of_topmost_atoms_μB": [{"Co": {"least": 1.52, "greatest": 1.89}}, {"Co": 0.77}], "their_moment_within_spheres_in_the_crystal_μB": [{"Co": {"least": 0.57, "greatest": 0.92}}, {"Co": 0.92}]}, "ground_state": {"method": "r²SCAN", "program": "dft", "energy_above_hull_meV_per_atom": 10, "magnetic_order": "antiferromagnetic"}, "notes_on_the_results": {"notes": ["Those differ slightly, which adds to the error of any difference between the runs, and can by itself fail a check.", "The cut breaks 20.9 Co–Ge (2.40 Å), 7.0 Co–Co (2.45 to 2.50 Å) and 7.0 Co–Ga (2.45 to 2.50 Å) bonds per nm², for the two new faces together.", "Another cut of this face gives 1.8 J/m².", "Another cut of this face gives 1.82 J/m².", "The remaining notes are on the crystal's structure and ground state.", "In its magnetic order, a distortion strains the crystal by up to 1.2% and shifts atoms by up to 0.02 Å, which is averaged out in the structure that is given."]}, "run_times": {"this_property": ["The learned potential PET-OMat, first guess at the structure, which DFT may not use (12 atoms): 7 s on 4 vCPUs (AMD EPYC).", "The learned potential PET-OMat, screening and relaxations of candidate slabs, 3 runs (at most 96 atoms): from 61 s (1 face) to 2.4 min (11 faces) on 16 vCPUs (AMD EPYC), summing to 4.5 min.", "r²SCAN relaxation in a fixed cell (24 atoms, 64 k-points, spin-polarised, cell with vacuum, 4 steps): 8.6 min on 16 vCPUs (AMD EPYC).", "r²SCAN single point, 10 runs (spin-polarised): from 29 s (12 atoms, 1,296 k-points) to 9.2 min (48 atoms, 55 k-points, cell with vacuum) on 16 vCPUs (AMD EPYC), summing to 37 min.", "r²SCAN relaxation in a fixed cell, 6 runs (spin-polarised, cell with vacuum): from 89 s (24 atoms, 64 k-points, 4 steps) to 8.7 min (48 atoms, 32 k-points, 6 steps) on 16 vCPUs (AMD EPYC), summing to 32 min.", "Together these used 22 vCPU-hours.", "These runs were for 7 cuts of its faces together."]}}